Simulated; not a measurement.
{"formula": "YNiGe3", "space_group": "I4mm", "property": "electric field gradients and quadrupole couplings", "method": {"name": "r²SCAN", "program": "our DFT code", "known_error": "In our tests on 74 crystals, 83 quadrupole couplings of various elements lay typically 10% from the measured ones, and within 25% four times in five, though small ones can be far off."}, "notes": ["The gradients are for atoms at rest. Vzz is the tensor's principal value of largest size. A coupling is the size of eQVzz/h, for the isotope's tabulated quadrupole moment Q (Stone, IAEA, INDC(NDS)-0833, 2021). A site's number counts its element's sites in the structure's order.", "The gradient at Ni is less sure than the known error says. In our repeats of gradients over 0.3 × 10²¹ V/m² that passed our other checks, our DFT code's and VASP's sizes differed by over a quarter at 17 of 48 sites of Ni and 12 of 44 of Ir, against 4% of all others."], "caution": "Some of these results are doubtful; see the notes after them.", "values": {"sites": {"Y": {"Vzz_1e21_V_per_m2": -0.79, "asymmetry": 0.0}, "Ni": {"Vzz_1e21_V_per_m2": -1.59, "asymmetry": 0.0, "isotope": "61Ni", "quadrupole_coupling_size_MHz": 6.22, "highest_NQR_line_MHz": 3.11}, "Ge1": {"Vzz_1e21_V_per_m2": -5.55, "asymmetry": 0.0, "Vzz_axis": "along c (towards a neighbouring Ni)", "isotope": "73Ge", "quadrupole_coupling_size_MHz": 26.3, "highest_NQR_line_MHz": 4.38}, "Ge2": {"Vzz_1e21_V_per_m2": 12.2, "asymmetry": 0.24, "Vzz_axis": "at right angles to c", "isotope": "73Ge", "quadrupole_coupling_size_MHz": 57.9, "highest_NQR_line_MHz": 9.61}}}, "structure": {"cell": {"a": 4.318, "c": 9.539}, "sites": [["Y", "2a", 0, 0, 0], ["Ni", "2a", 0, 0, 0.3336], ["Ge", "2a", 0, 0, 0.5725], ["Ge", "4b", 0, 0.5, 0.2369]], "relaxed_in": "r²SCAN", "starting_structure": "a guess, made by putting other elements into another crystal's structure, and relaxing or resizing it with learned potentials"}, "ground_state": {"method": "r²SCAN", "program": "our DFT code", "energy_above_hull_meV_per_atom": 111, "magnetic_order": "none"}, "notes_on_the_results": {"notes": ["By Löwdin's projections, Ge1's p orbital along the axis of Vzz holds 1.02 electrons, and the two across it 0.95 each on average; Ge2's p orbital along the axis of Vzz holds 0.78 electrons, and the two across it 1.02 each on average. These counts move charge from anions to cations, so they compare only between sites with like neighbours, and to about 0.03 electron. In our tests such counts followed large changes of a gradient, but not always those of about 10%.", "At Y and Ni, a coarser mesh of k-points may change the gradient by up to a quarter, or by 0.04 × 10²¹ V/m² where it is small.", "The remaining notes are on the crystal's structure and ground state.", "The crystal lies 111 meV per atom above another structure of this formula, one from the Materials Project in space group Cmmm."]}, "run_times": {"this_property": ["Our DFT code, r²SCAN single point with electric field gradients, 2 runs (5 atoms): 21 s (2,025 k-points) and 39 s (4,500 k-points) on 4 vCPUs (AMD EPYC).", "Our DFT code, r²SCAN single point (5 atoms, 972 k-points): 14 s on 4 vCPUs (AMD EPYC).", "Together these used 4.9 vCPU-minutes."]}}